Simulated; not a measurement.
{"formula": "InAl2Sb3", "space_group": "Cc", "property": "Mössbauer parameters", "of": {"nucleus": "121Sb"}, "method": {"name": "r²SCAN+rVV10", "program": "dft", "known_error": "In our tests its isomer shifts missed 16 measured ones by 0.5 mm/s on average, and its quadrupole couplings missed 83 measured ones of various elements, three of them Sb's, by 10% in the median."}, "notes": ["The parameters are for atoms at rest. The coupling is eQVzz, for a tabulated quadrupole moment Q of −543 mb (Stone, IAEA, INDC(NDS)-0833, 2021). A site's number counts its element's sites in the structure's order.", "The isomer shift is against InSb, from the density at the nucleus by a straight line that is fitted to measured shifts. In our tests that line put InSb itself at +0.47 mm/s, and not at zero. How well it ranks similar crystals hasn't been tested.", "Spin–orbit coupling is left out, which can move the gradients at and beside In and Sb. In our tests it moved some heavy elements' by next to nothing, and Bi's in Bi₂Se₃ by over half.", "The remaining notes are on the crystal's structure and ground state.", "The gap in r²SCAN+rVV10 is typically 20 to 30% too narrow, by our tests.", "With spin–orbit coupling a gap in r²SCAN+rVV10 is usually too narrow, so it needn't be nearer the real one than the gap without."], "values": {"sites": {"Sb1": {"isomer_shift_mm_per_s": 1.2, "quadrupole_coupling_mm_per_s": -2.29, "Vzz_1e21_V_per_m2": 5.23, "asymmetry": 0.19, "Vzz_axis": "towards a neighbouring In"}, "Sb2": {"isomer_shift_mm_per_s": 1.19, "quadrupole_coupling_mm_per_s": -2.0, "Vzz_1e21_V_per_m2": 4.56, "asymmetry": 0.39, "Vzz_axis": "towards a neighbouring In"}, "Sb3": {"isomer_shift_mm_per_s": 1.03, "quadrupole_coupling_mm_per_s": 2.39, "Vzz_1e21_V_per_m2": -5.45, "asymmetry": 0.78, "Vzz_axis": "at 31° to its shortest bond (to Al)"}}, "mean_isomer_shift_mm_per_s": 1.14}, "structure": {"cell": {"a": 7.675, "b": 13.309, "c": 7.672, "beta": 109.29}, "sites": [["In", "4a", 0, 0.0854, 0], ["Al", "4a", 0.0004, 0.253, 0.5007], ["Al", "4a", 0.0006, 0.4171, 1.0001], ["Sb", "4a", 0.1111, 0.4177, 0.3687], ["Sb", "4a", 0.1312, 0.2583, 0.8703], ["Sb", "4a", 0.1344, 0.091, 0.3869]], "relaxed_in": "r²SCAN+rVV10", "starting_structure": "a calculated one from the Alexandria database"}, "ground_state": {"method": "r²SCAN+rVV10", "program": "dft", "energy_above_hull_meV_per_atom": 2, "magnetic_order": "none"}, "notes_on_the_results": {"notes": ["By Löwdin's projections, Sb1's valence shell holds 1.43 s and 3.60 p electrons, of which the p orbital along the axis of Vzz holds 1.19 electrons, and the two across it 1.21 each on average; Sb2's valence shell holds 1.43 s and 3.60 p electrons, of which the p orbital along the axis of Vzz holds 1.19 electrons, and the two across it 1.20 each on average; Sb3's valence shell holds 1.43 s and 3.58 p electrons, of which the p orbital along the axis of Vzz holds 1.20 electrons, and the two across it 1.19 each on average. These counts move charge from anions to cations, so they compare only between sites with like neighbours, and to about 0.03 electron. So small an imbalance says little about the gradient. In a few test crystals an s electron was worth about −19 mm/s of shift, and a p electron +1."]}, "run_times": {"this_property": ["r²SCAN+rVV10 single point with electric field gradients (12 atoms, 5×5×5 k-mesh): 10 s on 16 vCPUs (AMD EPYC).", "r²SCAN+rVV10 single point (12 atoms, 5×5×5 k-mesh): 13 s on 16 vCPUs (AMD EPYC).", "Together these used 6.1 vCPU-minutes."]}}